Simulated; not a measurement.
{"formula": "Sc4CoNi2Pd", "space_group": "R-3m", "property": "magnetic ground state among collinear orders", "method": {"name": "r²SCAN", "program": "dft", "known_error": "On metals of V to Ni other than oxides and halides in our tests, it told rightly whether a magnet has a net moment or is an antiferromagnet in 82 of 96, made strong magnets' net moments 14% too large on average, and gave moments to 13 of 22 that have no magnetic order. Its competing phases and elements may have used any of our builds. Put on one zero, their energies agreed within 0.13 meV per atom in nine of ten, but about one magnetic run in fifty ended in another state."}, "notes": ["The moments are spins alone, and a site's is that within a sphere whose radius is about 0.4 of its atom's shortest bond.", "A label such as Sc1 counts that element's sites, in the structure's order.", "r²SCAN puts the magnetic metals Cr, Fe and Co too low in energy beside many of their compounds, so one that has been made can seem unstable, most of all where that element is among its competing phases.", "Plain r²SCAN's moments in the antiferromagnetic metals that we tested were about right where the measured ones are large, but 1 to 2 μB too high where those are about 2 μB or less. Plain r²SCAN also gives moments, small or large, to many metals that have no magnetic order."], "caution": "Some of these results are doubtful; see the notes after them.", "structure": {"cell": {"a": 4.513, "c": 22.099}, "sites": [["Sc", "6c", 0, 0, 0.1221], ["Sc", "6c", 0, 0, 0.3722], ["Co", "3a", 0, 0, 0], ["Ni", "6c", 0, 0, 0.2507], ["Pd", "3b", 0, 0, 0.5]], "relaxed_in": "r²SCAN", "starting_structure": "a calculated one from the Alexandria database"}, "values": {"magnetic_order": "antiferromagnetic", "kind_of_order_is_decided_in_this_method": true, "net_moment_μB_per_formula_unit": 0.0, "site_moments_μB": {"Sc1": [0.08, -0.08], "Sc2": [0.14, -0.14], "Co": [1.39, -1.39], "Ni": [0.39, -0.39]}, "list_of_orders": [{"order": "the ground state's order (spins opposed in none of the Co–Co pairs at 4.51 Å and all at 7.80 Å)", "energy_meV_per_magnetic_atom": -68}, {"order": "spins opposed in 2/3 of the Co–Co pairs at 4.51 Å and 1/3 at 7.80 Å", "energy_meV_per_magnetic_atom": -27}, {"order": "parallel spins", "energy_meV_per_magnetic_atom": 0}, {"order": "spins opposed in 2/3 of the Co–Co pairs at 4.51 Å and 2/3 at 7.80 Å", "energy_meV_per_magnetic_atom": 38}]}, "ground_state": {"method": "r²SCAN", "program": "dft", "energy_above_hull_meV_per_atom": 25}, "notes_on_the_results": {"notes": ["By their coarse meshes of k-points, the list's energies can be several meV off.", "Spins are parallel out to 4.51 Å, and opposed in half of the Co–Co pairs at 7.82 Å and in half at 9.02 Å. The spins form alternating (001) layers, 7.4 Å apart.", "This is the lowest state found from five collinear starts. The list's distances and energies, per Co, are from rougher runs with fewer k-points, on the structure relaxed from parallel spins. With the two compared states relaxed and with the full k-points, this state lies 69 meV per Co below parallel spins. The list leaves out the state without moments, which lies at +169."]}}